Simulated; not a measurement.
{"formula": "Sc6PTe3S2", "space_group": "C2/m", "property": "optical response and colour of a metal", "method": {"name": "r²SCAN", "program": "dft", "known_error": "In our tests on 21 metals, its reflectance near 633 nm missed the measured one by 4 percentage points in the median, but by 19 to 28 in copper, TiN and AuAl₂, and in an earlier test by 38 in VN."}, "notes": ["The spectrum is that of independent particles, without local fields or spin–orbit coupling. The free electrons' damping isn't calculated, but taken as 0.1 eV. The transitions between bands are smeared by 0.1 eV, and their lifetimes, which would smooth peaks and dips, are left out.", "A reflectance is a flat surface's at normal incidence, and the colour is that of its mirror reflection in daylight. They and ε are means over polarisations. The film is free-standing and has that mean ε, and the sunlight is AM1.5G. The sphere is far smaller than the wavelength, and a value for a range is a mean over photon energy. The dip is the lowest clear local minimum from 390 to 750 nm, and its place is only rough.", "The lowest plasmon is taken as the first energy at which ε₁ rises through zero with an ε₂ under 2, or under 5 if that zero is sharp. The strongest peak of energy loss can lie far higher. Over 8 eV ε₁ often grazes zero, so the plasmon can be many eV wide, and another zero could have counted. Its energy hasn't been tested against measurement."], "values": {"unscreened_plasma_energy_of_free_electrons_eV": 2.78, "least_unscreened_plasma_energy_over_polarisations_eV": 1.51, "polarisation_of_plasmon_and_onset": "in the direction in which the crystal conducts best", "lowest_plasmon_eV": 17.77, "interband_onset_eV": null, "reflectance_percent": {"450 nm": 25, "550 nm": 35, "633 nm": 42, "650 nm": 41}, "permittivity_at_633_nm": {"ε1": 3.1, "ε2": 14}, "dip_in_reflectance": {"wavelength_nm": 450, "reflectance_percent": 25}, "interband_ε2": {"0.5 eV": 48, "0.75 eV": 23, "1 eV": 7.4, "1.25 eV": 6.4, "1.5 eV": 7.9, "2 eV": 13, "3 eV": 5.9, "5 eV": 7.9}, "colour_CIELAB": {"L*": 66, "a*": 4, "b*": 14, "C*": 15}, "sunlight_absorbed_by_an_opaque_piece_percent": 56, "daylight_through_a_10_nm_film_percent": 44, "width_of_hyperbolic_range_eV": 0.53, "absorption_of_a_small_sphere_in_water_um2_per_um3": {"400 to 700 nm": 18, "700 to 1350 nm": 11}, "mean_interband_ε2_from_800_to_2500_nm": 16}, "structure": {"cell": {"a": 6.727, "b": 11.638, "c": 6.969, "beta": 108.75}, "sites": [["Sc", "4i", 0.26, 0, 0.7981], ["Sc", "8j", 0.2307, 0.1639, 0.2011], ["P", "2a", 0, 0, 0], ["Te", "2d", 0, 0.5, 0.5], ["Te", "4h", 0, 0.168, 0.5], ["S", "4g", 0, 0.3336, 0]], "relaxed_in": "r²SCAN", "starting_structure": "a calculated one from the Alexandria database"}, "ground_state": {"method": "r²SCAN", "program": "dft", "energy_above_hull_meV_per_atom": 38, "magnetic_order": "none"}, "notes_on_the_results": {"notes": ["The free electrons' plasma energy is 2.78 eV (3.3 along b, 3.2 at 3° from a and 1.5 nearly perpendicular to the ab plane). The plasmon is given for light polarised in the direction in which the crystal conducts best. That polarisation's ε₁ first rises through zero at 1.59 eV, but with an ε₂ of 6.6 that is too damped to count as a plasmon. The lowest zero that is sharp, or has little loss, is the plasmon at 17.77 eV.", "Up to 8 eV, the mean ε₂ of the transitions between bands has local peaks of 14 at 1.9 eV and 9.6 at 4.1 eV. For light polarised in the direction in which the crystal conducts best, the ε₂ of the transitions between bands is already over 1 at 0.3 eV, the lowest energy that is looked at, so no onset is given. A clear window, in which it stays under 1 just above the plasmon, is looked for only where the plasmon lies under 5 eV.", "At 633 nm, by axis, ε is 1.3 + 7.9i along b, 1.3 + 7.9i along a and 6.7 + 26i perpendicular to the ab plane. Depending on the polarisation, the reflectance runs from 35 to 55%, a contrast of 20 points.", "Between 0.5 and 5 eV, a small sphere of it in water absorbs with its most prominent peak at 2.32 eV, where its cross-section for each volume is 22 μm² per μm³ and ε is 1.7 + 5.4i for the polarisation that absorbs most. By 5 eV that cross-section has risen further, to 47. The sphere's plasmon needs ε₁ near −3.5 and a small ε₂.", "From 0.71 eV to 1.24 eV the crystal is hyperbolic: ε₁ is negative for one polarisation and positive for another, and in both larger in size than ε₂. The loss matters least at 0.96 eV, where ε is −22 + 11i along b and 15 + 4.5i perpendicular to the ab plane. Its lower end is set by the negative ε₁, and just beyond it ε is −44 + 44i along b. Its upper end is set by the negative ε₁, and just beyond it ε is −6.7 + 6.9i along a."]}, "run_times": {"this_property": ["r²SCAN single point with independent-particle optics (12 atoms, 252 k-points, 126-point k-mesh for the optics, 170 bands, k·p interpolation between the k-points): 58 s on 16 vCPUs (AMD EPYC)."]}}